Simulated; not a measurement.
{"formula": "ZrMnRh4Zn2", "space_group": "P4/mmm", "property": "Bader charges", "method": {"name": "r²SCAN, with Bader's analysis of the density", "program": "our DFT code", "known_error": "In our tests on over 100 crystals, our DFT code's and VASP's mean charges of an element differed by 0.01 e in the median, and by about 0.3 e at most, in perchlorates, where our DFT code's match a calculation with all the electrons."}, "notes": ["Sites are numbered by element in the order of the structure's list, and are given only where an element's atoms differ by 0.05 e or more.", "A Bader charge is not an oxidation state: in a salt it's usually smaller, and in an alloy it also counts how the atoms share the space.", "Our own script averages the atoms' charges, and gives any maximum of the density on a bond between two like atoms of a non-metal or metalloid to those atoms.", "Electrons between the atoms, as in an electride, count as an atom's unless the density has a maximum there.", "The remaining notes are on the crystal's structure and ground state.", "r²SCAN can give a metal moments that are too large, or that the real one lacks, and can choose the wrong order."], "structure": {"cell": {"a": 4.333, "c": 6.15}, "sites": [["Zr", "1a", 0, 0, 0], ["Mn", "1d", 0.5, 0.5, 0.5], ["Rh", "4i", 0, 0.5, 0.2606], ["Zn", "1b", 0, 0, 0.5], ["Zn", "1c", 0.5, 0.5, 0]], "relaxed_in": "r²SCAN", "starting_structure": "a calculated one from the Open Quantum Materials Database"}, "values": {"mean_charges_e": {"Zr": 1.71, "Mn": 0.86, "Rh": -0.8, "Zn": 0.31}, "charges_of_unlike_sites_e": {"Zn1": 0.35, "Zn2": 0.27}, "mean_basin_volumes_Å3": {"Zr": 11.9, "Mn": 10.4, "Rh": 17.6, "Zn": 11.4}}, "ground_state": {"method": "r²SCAN", "program": "our DFT code", "energy_above_hull_meV_per_atom": 0, "magnetic_order": "antiferromagnetic"}, "run_times": {"this_property": ["Our DFT code, r²SCAN single point with Bader charges (16 atoms, 384 k-points, spin-polarised): 35 s on 16 vCPUs (AMD EPYC)."]}}